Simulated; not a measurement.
{"formula": "Cu2ZnGeSe4", "space_group": "I-42m", "property": "the band gap in LAK, TASK, mTASK or HLE17, semilocal stand-ins for a hybrid", "method": {"name": "a meta-GGA made for gaps, starting from the crystal as relaxed in r²SCAN", "program": "VASP 6.6.1", "settings": {"functional": "TASK"}, "run_in": "TASK", "in_general": "Each meta-GGA is self-consistent on the ground state's structure and magnetic order, without spin–orbit coupling. In our tests against measured gaps, mean errors for s–p semiconductors and wide-gap insulators were: TASK +0.1 and −0.5 eV, mTASK +0.4 and +0.5, LAK −0.2 and −2.4, HLE17 −0.3 and −1.7, and r²SCAN −0.6 and −2.5. All were low for oxides with empty d shells, and TASK averaged −0.7 in oxides and fluorides. VASP gives the levels, and our own scripts find the band edges. Any check in GPAW calls Libxc through a wrapper of our own for LAK and HLE17, and makes some of its PAW files afresh."}, "structure": {"cell": {"a": 5.58, "c": 11.187}, "sites": [["Cu", "4d", 0, 0.5, 0.25], ["Zn", "2a", 0, 0, 0], ["Ge", "2b", 0, 0, 0.5], ["Se", "8i", 0.2451, 0.2451, 0.3709]], "relaxed_in": "r²SCAN", "starting_structure": "a calculated one from the Materials Project"}, "values": {"band_gap_in_TASK_in_eV": 0.46, "excess_of_the_least_direct_gap_over_the_band_gap_in_TASK_in_eV": 0}, "notes_on_the_results": {"notes": ["Band gap in TASK, by VASP, on the structure that r²SCAN gave: 0.46 eV, direct, at Γ.", "Band gap in r²SCAN itself, by our DFT code in the ground state: 0.09 eV, direct, at Γ."]}, "run_times": {"this_calculation": ["VASP, TASK ground state and band-edge search (8 atoms, 147 k-points): 2.2 min on 16 vCPUs (AMD EPYC)."]}}